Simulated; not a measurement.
{"material": "amorphous Hf₇₉Zr₂₁ oxynitride with 7% N", "nominal_atomic_percent": {"Hf": 26.94, "N": 4.61, "O": 61.29, "Zr": 7.16}, "how_its_cells_were_made": "The learned potential PET-MAD-S 1.6 cooled 6 melts of about 98 atoms (starting temperature 4200 to 4500 K) at 94 to 280 K/ps, with its pressure corrected to DFT's, to 45% of their starting temperature, and then to 300 K in a few ps. VASP, in r²SCAN+rVV10 without spin, then relaxed each glass's atoms and volume at 0 K. Springs kept the hot anions from pairing. So fast a quench leaves more disorder than a real glass has, and the composition may really crystallise or unmix.", "cell": "Number 2 of 6. One cell's values scatter about the glass's.", "atoms_in_the_cell": {"Hf": 26, "N": 4, "O": 60, "Zr": 7}, "structure": {"method": "A learned potential's quench, last relaxed in r²SCAN+rVV10 by our DFT code.", "cubic_cell_side_angstrom": 10.528, "positions_angstrom": {"Hf": [[1.31, 0.81, 8.2], [6.89, 9.49, 4.67], [2.33, 5.47, 7.69], [0.23, 4.25, 5.46], [8.49, 1.8, 4.09], [1.37, 1.52, 1.3], [9.76, 7.01, 3.89], [8.73, 0.98, 9.82], [7.03, 1.71, 7.07], [1.3, 8.41, 6.22], [10.49, 7.61, 9.52], [4.18, 7.18, 9.8], [5.1, 7.17, 6.32], [4.09, 2.23, 9.73], [8.36, 6.58, 6.84], [3.89, 2.58, 3.26], [5.38, 7.09, 2.37], [8.99, 9.65, 7.15], [2.73, 6.04, 4.17], [4.39, 10.05, 7.31], [9.33, 9.71, 2.19], [2.64, 4.81, 1.01], [6.06, 10.51, 1.35], [1.16, 0.98, 4.8], [9.69, 4.03, 9.07], [3.78, 9.83, 3.78]], "N": [[7.44, 10.47, 8.4], [8.71, 7.85, 8.53], [4.83, 9.14, 5.48], [8.01, 0.36, 5.7]], "O": [[7.9, 9.63, 0.52], [8.04, 2.61, 8.64], [0.37, 4.85, 3.59], [6.59, 5.48, 2.58], [8.59, 3.42, 2.8], [0.21, 8.56, 3.09], [2.65, 5.72, 9.72], [7.41, 3.01, 5.45], [9.73, 8.02, 6.03], [1.63, 2.01, 6.55], [1.04, 6.84, 4.88], [5.43, 3.04, 7.81], [4.97, 6.33, 4.4], [4.45, 5.95, 7.97], [5.13, 8.47, 8.29], [10.34, 5.74, 10.11], [2.3, 4.53, 5.7], [5.67, 9.05, 2.99], [2.47, 9.56, 7.51], [3.06, 7.01, 6.15], [1.6, 6.25, 1.94], [10.03, 0.82, 0.96], [5.06, 0.62, 10.25], [2.24, 10.29, 2.11], [3.37, 4.58, 2.95], [3.33, 1.24, 4.78], [10.2, 10.11, 8.84], [0.27, 10.36, 6.42], [1.76, 2.24, 3.18], [2.98, 3.62, 8.27], [9.17, 6.44, 2.11], [5.52, 8.46, 0.58], [4.65, 3.6, 5.01], [2.0, 9.6, 4.73], [9.05, 5.5, 5.28], [8.21, 5.08, 8.17], [7.26, 1.63, 0.71], [1.16, 7.23, 7.94], [6.33, 6.56, 9.57], [3.38, 7.82, 3.06], [7.53, 0.29, 2.99], [3.49, 1.18, 8.05], [4.32, 6.15, 1.01], [5.3, 1.08, 6.37], [5.56, 3.8, 10.3], [10.42, 2.13, 9.01], [10.48, 8.66, 0.67], [8.23, 8.38, 3.64], [2.59, 8.28, 10.34], [4.66, 0.77, 2.61], [3.43, 2.8, 1.11], [0.32, 4.72, 7.48], [5.96, 2.99, 3.0], [8.62, 4.01, 0.3], [10.11, 2.46, 5.16], [10.08, 0.55, 3.54], [7.13, 8.1, 6.22], [6.5, 5.61, 6.41], [2.19, 1.21, 10.05], [0.95, 3.59, 0.81]], "Zr": [[6.94, 3.54, 1.31], [9.99, 4.74, 1.74], [1.76, 8.36, 1.63], [6.36, 4.49, 4.45], [7.01, 8.59, 9.46], [6.23, 4.77, 8.58], [3.68, 2.63, 6.54]]}}, "density": {"method": "The volume that VASP's r²SCAN+rVV10 gave after the learned potential's quench.", "known_error": "It was 4% from the measured density (root mean square) in 45 oxide glasses and dense films.", "g_per_cm3": 8.96}, "thermal_conductivity": {"method": "Calculated by the harmonic theory of Allen and Feldman, in r²SCAN+rVV10 without spin, by our plane-wave PAW DFT code. That relaxed the cell's atoms again at its volume, to 0.003 eV/Å, and found its force constants by perturbation theory, at 500 eV and Γ. They were interpolated to 4×4×4 wavevectors, with the long-ranged forces of the Born charges. A mode's diffusivity sums its couplings to the others by the heat flux, and we gave that sum's delta function a Gaussian's standard deviation of 1.2 meV, which is four spacings of the lower half of the modes. The modes have Bose–Einstein statistics, and the structure is frozen at every temperature. Anharmonicity, the long free paths of sound waves, any electrons' heat and a film's interfaces are left out.", "known_error": "It usually reads low, and it failed its check on films. For about 55 bulk oxide glasses at room temperature, it gave a median 0.8 of the measured value, and 0.65 to 1.1 for eight in ten. About a quarter of those were measured as diffusivities, which we multiplied by our own heat capacities. For 19 oxide and nitride films the median was 0.8 too, but that range was 0.5 to 1.6, and it predicted the changes between one laboratory's films no better than assuming none. In–Zn and In–Ga–Zn oxides read 0.45 to 0.75, and no oxide of Hf or Zr could be checked. Other temperatures are nearly unchecked, and the cold values can be much lower still, as Si₃N₄'s was at 100 K.", "at_300_k_w_per_m_k": 0.922, "along_x_y_and_z_at_300_k_w_per_m_k": [0.922, 0.93, 0.915], "by_temperature_w_per_m_k": {"100 K": 0.446, "150 K": 0.623, "200 K": 0.756, "250 K": 0.853, "300 K": 0.922, "400 K": 1.01, "500 K": 1.06, "600 K": 1.09}}, "dielectric_response": {"method": "Perturbation theory in r²SCAN+rVV10 by our DFT code, on a shifted 2×2×2 mesh, with the ions' part from the harmonic modes at Γ. One soft mode can dominate that part in a cell.", "known_error": "These weren't themselves checked against measurements. In 356 oxide cells both constants were a median 2% above those of a method in VASP, whose static constant erred by about 25% against measured oxides. That one was 1.6 to 1.8 times too high for five of nine films with much La or Zr, and only 0.4 to 0.6 of the four highest measured constants, those of Nb₂O₅, SrTa₂O₆, LaLuO₃ and a bismuth borate.", "electronic_dielectric_constant": 4.79, "static_dielectric_constant": 23.5, "mean_born_charges_e": {"Hf": 5.04, "N": -3.15, "O": -2.59, "Zr": 5.24}}, "notes_on_the_results": {"remarks": ["2 of the 6 melts showed Bragg peaks at first, and ended amorphous only when cooled again, faster."]}, "run_times": ["r²SCAN+rVV10 relaxation, perturbation theory with a field and Allen–Feldman sums in our DFT code (97 atoms): 765 s on 16 vCPUs (AMD EPYC)."]}